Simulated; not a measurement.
{"kind": "a ferroelectric domain wall's energy and its barrier to moving", "material": "HfO₂", "phase": "the polar orthorhombic phase (Pca2₁), with its long axis a, its polar and spacer layers of oxygen stacked along b, and its polar axis c. Its non-polar parent is taken as the cubic fluorite", "condition": "a bulk crystal strained across its polar axis, by 0% along a and −3% along b, with c relaxed, as in a film", "wall": "180° wall on (100), with the tetragonal pattern kept and the polar layers shifted by half a cell", "domains": "B is A under the operation (a,−b,−c) about a cation's site of the cubic fluorite. The tetragonal pattern is the oxygen columns' alternating shift along a.", "route": "As the wall moves, each oxygen stays within its own tetrahedron of cations.", "method": "Plane-wave PAW DFT at 0 K, with no applied field and no zero-point energy, in our DFT code, whose builds are named with the runs below. The main method is r²SCAN+rVV10, on whose forces the structures were relaxed. The periodic cell has 120 sites and two walls, and is 52 Å long. Its first two vectors are the single domain's, and its third was free, under that domain's own stress, so that the energies are enthalpies. The two domains were joined at a plane and relaxed, from 1 start. The learned potential PET-MAD then relaxed 15 shaken or shifted copies of one wall, and DFT tried 1 of the other forms that it found. The step is a climbing elastic band of 11 images, on which one wall moves by 2.62 Å to its next like place, everywhere at once. PET-MAD relaxed 4 starting paths, and DFT 1 of them, with steps that the potential proposed. For those starts and steps, a rough term for long-range electric fields was added to the potential. All that was done again in r²SCAN and PBEsol, each from its own relaxed crystal. The values in LDA and HSE06 are single points on the main method's structures, stretched to each one's own lattice, which tend to agree better than separate relaxations would. Our DFT code's energies are on a 4×4×1 k-mesh through Γ, where the relaxations had it shifted, at a cutoff of 540 eV (510 in HSE06). Its search for lower electronic states was on for each of those points, which were closed shells, without spin. A real wall moves far more easily, by small nuclei and with the help of heat.", "numerical_checks": "In a few early wurtzites and PbTiO₃, VASP's wall energies and barriers on the same structures lay within 3% of these. In 19 walls a search three times as wide changed no energy by over 0.1%, and lowered no barrier by over 3.4 mJ/m² (7%). In short cells of 17 wurtzites and PbTiO₃ the RPA's wall energies lay 3 to 14% over r²SCAN's, and its barriers within 9%. In AgI, CuI and CuBr its energies were 25 to 290% higher, and its barriers up to 41%. In nine fluorites its energies lay within 3%, but for the Pbca wall's, which were about 10 mJ/m² (35 to 71%) lower, and its barriers were up to 54% higher. In longer cells GaN's values moved by under 1%, and the energy and barrier of PbTiO₃'s 90° wall by 1.5 and 11%.", "series": ["The 180° wall on (100), with the tetragonal pattern kept and the polar layers shifted by half a cell, moving so that each oxygen stays within its own tetrahedron of cations, in bulk HfO₂ that is strained across its polar axis, changing the strain along b"], "lab_check": "No measured wall energy, barrier or binding energy was found for HfO₂ or ZrO₂, so these values are unchecked. Of the first twelve 180° walls calculated in Hf₀.₅Zr₀.₅O₂, the main method's lowest is the one that is locally Pbca, which is the one that has been imaged (PMC8814215). That is a weak test, since earlier calculations agree. A preprint's line scans find more La at two of HfO₂'s walls than in the domains (arXiv:2603.15041), and our mark, set beforehand, was that La paired with a vacancy binds by over 0.05 eV at more than half of the walls. It does so at four of the six that were calculated, one of them by only 0.07 eV, and the other two give no binding, since the vacancy hops. That too is weak, as it tests only a sign, and our rule for telling a hop was settled after those runs.", "doubts": ["In r²SCAN: The cell's two walls aren't alike, so the energy rests on their mean, while the step is one's.", "Some of these results are doubtful; see the notes after them."], "wall_energy_mJ_per_m2": {"r²SCAN+rVV10": 577.4, "r²SCAN": 513.2, "PBEsol": 533.3, "LDA": 608.8, "HSE06": 482.3}, "barrier_to_one_step_mJ_per_m2": {"r²SCAN+rVV10": 8.4, "PBEsol": 7.0, "LDA": 14.5}, "frame": "The wall lies in the xy plane, with the domain A above it and B below, and a step moves it upwards, so that B grows. From the non-polar parent, A's cations are shifted against its anions towards +x, and B's towards −x, and at a 90° wall both towards +z as well. A row is a line of atoms along x.", "in_r²SCAN+rVV10": {"single_domain": {"lattice_Å": {"a": 5.231, "b": 4.867, "c": 5.095}, "tensile_stress_GPa": {"a": -4.0, "b": -10.9, "c": 0.0}, "change_of_polarisation_as_the_wall_passes_by_Berry_phases_µC_per_cm2": 118.8}, "expansion_across_the_wall_pm": 13, "offset_of_A's_cation_lattice_from_B's_along_x_and_y_pm": [-22, 0], "rows_across_the_wall": {"columns": "element, height above the wall (Å), shift along x (Å) from the middle of its four cations in the cubic parent", "rows": ["O -6.5 -0.003", "O -6.5 0.581", "O -3.9 0.009", "O -3.9 0.530", "O -1.3 -0.046", "O -1.3 0.440", "O 1.3 -0.441", "O 1.3 0.045", "O 3.9 -0.530", "O 3.9 -0.009", "O 6.5 -0.581", "O 6.5 0.003"]}, "bonds_and_charges": {"about": "An ion's neighbours are the counter-ions within 1.27 times the mean of its three shortest bonds.", "in_a_domain": {"Hf": {"ions_by_number_of_neighbours": {"7": 4}, "shortest_mean_longest_bond_Å": [2.006, 2.131, 2.203], "least_and_most_Bader_charge": [2.73, 2.73]}, "O": {"least_and_most_Bader_charge": [-1.37, -1.36]}}, "within_2.9_Å_of_the_wall": {"Hf": {"ions_by_number_of_neighbours": {"7": 6}, "shortest_mean_longest_bond_Å": [1.999, 2.14, 2.503], "least_and_most_Bader_charge": [2.72, 2.73]}, "O": {"least_and_most_Bader_charge": [-1.39, -1.34]}}, "the_same_at_the_top_of_the_step": {"O": {"least_and_most_Bader_charge": [-1.39, -1.34]}, "Hf": {"ions_by_number_of_neighbours": {"6": 1, "7": 3}, "shortest_mean_longest_bond_Å": [2.011, 2.124, 2.433], "least_and_most_Bader_charge": [2.72, 2.74]}}}, "step": {"wall's_area_in_the_cell_Å2": 24.8, "images'_energies_meV": [0, 3, 8, 11, 12, 13, 12, 13, 11, 9, 6, 2, 0], "share_of_the_step's_dipole_by_formal_charges": [0.0, 0.09, 0.16, 0.23, 0.31, 0.41, 0.51, 0.63, 0.73, 0.81, 0.85, 0.92, 1.0], "furthest_move": "O, by 0.63 Å", "order": "The cell's 2 moving rows go together.", "field_that_would_tilt_every_image_below_the_start_to_first_order_MV_per_cm": 1.1}}, "in_r²SCAN": {"lattice_Å": {"a": 5.246, "b": 4.879, "c": 5.11}, "tensile_stress_GPa": {"a": -3.8, "b": -11.0, "c": 0.0}, "change_of_polarisation_as_the_wall_passes_by_Berry_phases_µC_per_cm2": 114.9}, "in_PBEsol": {"lattice_Å": {"a": 5.228, "b": 4.867, "c": 5.095}, "tensile_stress_GPa": {"a": -3.8, "b": -10.4, "c": 0.0}, "change_of_polarisation_as_the_wall_passes_by_Berry_phases_µC_per_cm2": 119.1}, "band_edges": {"about": "On the k-mesh, with the potentials lined up in the middles of the domains.", "r²SCAN+rVV10": {"gap_of_a_single_domain_eV": 4.916, "gap_of_the_cell_with_walls_eV": 4.949, "shifts_of_its_valence_and_conduction_edges_eV": [-0.01, 0.02]}, "HSE06": {"gap_of_a_single_domain_eV": 6.06, "gap_of_the_cell_with_walls_eV": 6.088, "shifts_of_its_valence_and_conduction_edges_eV": [0.0, 0.02]}}, "structure_in_r²SCAN+rVV10": {"about": "The atoms within 5.5 Å of the plane where the domains were joined, in Å.", "cell": [[5.095, 0.0, 0.0], [0.0, 4.867, 0.0], [-0.003, 0.0, 52.581]], "atoms": ["Hf 0.097 0.088 -5.113", "Hf 2.656 2.340 -5.467", "O 1.918 3.977 -4.582", "O 4.428 3.980 -3.411", "O 1.380 1.411 -3.826", "O 3.924 1.426 -4.098", "Hf 0.068 2.340 -2.487", "Hf 2.656 0.079 -2.832", "O 1.775 3.427 -1.865", "O 4.288 3.412 -0.907", "O 1.253 1.110 -1.033", "O 3.838 1.097 -1.525", "Hf -0.084 0.073 0.161", "Hf 2.630 2.507 -0.161", "O 1.291 3.542 1.033", "O 3.803 3.530 1.524", "O 0.770 0.993 1.865", "O 3.352 0.978 0.906", "Hf -0.109 2.513 2.831", "Hf 2.478 -0.093 2.487", "O 1.167 3.844 3.826", "O 3.718 3.860 4.097", "O 0.628 1.544 4.582", "O 3.214 1.547 3.410", "Hf -0.109 -0.094 5.466", "Hf 2.450 2.521 5.113"]}, "notes_on_the_results": {"doubts": ["The functionals' separate relaxations may have ended in unlike forms of the wall, so part of their spread may come from the search.", "In r²SCAN: The step's two ends should be alike, but differ by 61% of its barrier. With so deep a dip, the band is given no barrier.", "So flat a band is near the limit of its relaxation. "]}, "run_times": ["r²SCAN+rVV10 relaxation of the unit cell in our DFT code, with starts or steps proposed by the learned potential PET-MAD, and its Berry phases, 2 runs (12 atoms): 73 to 113 s each on 8 vCPUs (AMD EPYC).", "r²SCAN+rVV10 relaxations and elastic bands of a clean wall in our DFT code, with starts or steps proposed by the learned potential PET-MAD and a rough term for long-range fields (120 atoms): 3,932 s on 16 vCPUs (Intel Xeon 6975P-C).", "r²SCAN+rVV10 elastic band in our DFT code, repeated with more images, with starts or steps proposed by the learned potential PET-MAD (120 atoms): 4,393 s on 16 vCPUs (Intel Xeon).", "r²SCAN+rVV10 single points in our DFT code, with a search for lower electronic states (120 atoms): 889 s on 16 vCPUs (Intel Xeon).", "LDA relaxation of the unit cell in our DFT code, with starts or steps proposed by the learned potential PET-MAD, and its Berry phases, 2 runs (12 atoms): 55 to 197 s each on 8 vCPUs (AMD EPYC, Intel Xeon).", "LDA single points in our DFT code, with a search for lower electronic states (120 atoms): 308 s on 16 vCPUs (AMD EPYC).", "HSE06 relaxation of the unit cell in our DFT code, with starts or steps proposed by the learned potential PET-MAD, 2 runs (12 atoms): 63 to 112 s each on 8 vCPUs (AMD EPYC, Intel Xeon).", "HSE06 single points in our DFT code, with a search for lower electronic states (120 atoms): 139 s on one H100.", "r²SCAN relaxation of the unit cell in our DFT code, with starts or steps proposed by the learned potential PET-MAD, and its Berry phases, 2 runs (12 atoms): 61 to 108 s each on 8 vCPUs (AMD EPYC, Intel Xeon).", "r²SCAN relaxations and elastic bands of a clean wall in our DFT code, with starts or steps proposed by the learned potential PET-MAD and a rough term for long-range fields (120 atoms): 2,701 s on 16 vCPUs (AMD EPYC 9R45).", "r²SCAN single points in our DFT code, with a search for lower electronic states (120 atoms): 1,190 s on 16 vCPUs (Intel Xeon).", "PBEsol relaxation of the unit cell in our DFT code, with starts or steps proposed by the learned potential PET-MAD, and its Berry phases, 2 runs (12 atoms): 63 to 129 s each on 8 vCPUs (AMD EPYC, Intel Xeon).", "PBEsol relaxations and elastic bands of a clean wall in our DFT code, with starts or steps proposed by the learned potential PET-MAD and a rough term for long-range fields (120 atoms): 6,146 s on 16 vCPUs (Intel Xeon).", "PBEsol single points in our DFT code, with a search for lower electronic states (120 atoms): 260 s on 16 vCPUs (Intel Xeon)."]}